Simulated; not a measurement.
{"fragment": "SiH3SiH2", "formula": "Si2H5", "covered_by": "Si*, 21 in the cell, or 16.9 a nm²", "face": "tetragonal MoSi₂(112)", "about": "Part of a network of reactions for the thermal atomic layer deposition of MoSi2 on itself. The slab was cut from the crystal at rev-vdW-DF2's lattice (a = 3.215, c = 7.867 Å), and is 8.3 Å thick, with its lowest 57% of atoms held and Si outermost. In rev-vdW-DF2 it had the lowest surface energy of 19 endings of 9 low-index faces that aren't polar, each in its smallest cell, at chemical potentials midway between those of the film's equilibria with its two neighbouring solids. In rev-vdW-DF2's tests of this slab with Cl, CO and an adatom, a finer k-mesh than the energies' moved an energy of adsorption by up to 0.02 eV (1.8%), a wider cell (where the site was the same) by 0.03 eV (2.3%), and more held layers by 0.09 eV (7.4%), where the percentages are of those energies' mean size. Its outer atoms shift off their symmetric places, in patterns that lie within 0.02 eV a cell of one another. The film is taken to be this form of the crystal, though it may grow in another, or be amorphous.", "method": "Plane-wave PAW DFT in our DFT code. rev-vdW-DF2 made the structures and vibrations, from starts that learned potentials proposed, and r²SCAN+rVV10, optB88-vdW and RPBE are single points on those structures. optB88-vdW is close kin to rev-vdW-DF2, so their agreement shows little. RPBE has no dispersion, so it binds large fragments too weakly, to the slab and to each other. A star marks what is adsorbed. Energies are electronic, with no zero-point energy unless they say so. PET-MAD ran with D3 dispersion. The slab is Mo24Si60, with its lowest 48 atoms held, in a cell of 1.24 nm² by 27.5 Å, with a dipole correction. Its k-mesh is 2×2 shifted for structures and 3×3 for energies, which are extrapolated from a Gaussian smearing of 0.2 eV. Each energy had a search for lower electronic states. rev-vdW-DF2's also tested for a magnet, and the other methods have spin only where it found one. In a bond or a structure the slab's atoms are marked (s) and the layer's (l), and z is from the slab's highest atom under the layer alone. Atoms count as bonded within 1.22 times the sum of their covalent radii plus 0.1 Å, and hollows of different stacking aren't told apart. Wavenumbers are with the slab held still, so by the reduced mass the stretch of a bond to one of its atoms is too low, by up to about half where that atom is much the lighter. The layer is held still too, so the stretch of a heavy atom's bond to one of its light atoms can be several times too low. The layer serves as the surface. Its atoms stay near their places in the lowest arrangement found in which all touch the slab, and none of the slab's moves by over about 1.8 Å. Each energy is taken against that layer alone. Whatever the equation names is added to the whole layer. Whether such a layer would form, or last at a process's temperature, isn't tested here.", "the_layer_alone_in_rev-vdW-DF2": {"copies_by_their_bonds": {"Si to 1 Si": 10, "Si to 1 Mo and 2 Si": 5, "Si to 1 Mo and 3 Si": 2, "no bond to the slab": 2, "Si to 1 Mo and 1 Si": 1, "Si to 1 Mo and 4 Si": 1}, "contacts_of_bonding_length_between_copies": {"Si–Si": 33}, "it_rebuilds_the_face": "It moves atoms of the slab by up to about 1.6 Å."}, "known_errors": ["Against 9 binding energies of H, O and small molecules on Ru, Rh and Ir, derived from measurements, the mean absolute error was 0.33 eV (29% of the mean size) in rev-vdW-DF2, 0.49 (43%) in r²SCAN+rVV10, 0.33 (29%) in optB88-vdW and 0.29 (25%) in RPBE. In rev-vdW-DF2, all of them were too strong. RPBE's error is mostly that of NH₃ and two alkanes, which it binds too weakly or not at all. In rev-vdW-DF2, 7 differences between them of over 0.2 eV (0.61 on average) were 25% off, and 100% had the right sign. So rev-vdW-DF2 missed our pass mark (0.2 eV and 25%, with differences under 50% off and 85% right in sign). Trends between faces are barely tested. No measured case had a halogen, a precursor or a large ligand, or was on Mo or a compound.", "That check is of clean faces. Among spectators only two values were checked, water's binding among O on Ru and CO's barrier to burning among O on Rh (with 0.44 of a layer, against the measured 0.5), and the mean absolute error was 0.18 eV (20% of the mean size) in rev-vdW-DF2, 0.33 (37%) in r²SCAN+rVV10, 0.18 (21%) in optB88-vdW and 0.27 (30%) in RPBE. These are too few for a pass.", "A lower arrangement may exist. A fragment that is no step's reactant has seldom had such a start.", "Of 161 random states and tops on covered faces, a search twice as long from another seed found one lower by over 0.1 eV for 29 (18%), by 1.12 eV at most, and only a higher one for 25. It found one for 1 of the 2 that had none.", "In 14 random cases with no spin in the narrower cells, VASP's r²SCAN+rVV10 gave the saddles' heights over their two ends within 0.008 eV of this program's on average (1.0% of their mean size), and 0.04 eV at worst."], "search": "The learned potential PET-MAD relaxed 40 starts, and then 16 changes to the lowest. Another learned potential relaxed the lowest again, with more starts. DFT relaxed 5 of the proposed structures.", "reaction": "2 SiH4(g) → SiH3SiH2* + 1.5 H2(g)", "its_energy_eV": {"covered": {"rev-vdW-DF2": -0.97, "r²SCAN+rVV10": -1.08, "optB88-vdW": -0.99, "RPBE": -0.26, "range": "0.82 eV, 99% of their mean size (0.11 eV without RPBE)", "signs": "agree"}, "clean": {"rev-vdW-DF2": -0.91, "r²SCAN+rVV10": -0.96, "optB88-vdW": -0.94, "RPBE": -0.37}}, "rise_from_the_clean_face_eV": {"rev-vdW-DF2": -0.06, "r²SCAN+rVV10": -0.12, "optB88-vdW": -0.05, "RPBE": 0.11, "range": "0.23 eV, of values near zero (0.07 eV without RPBE)", "signs": "differ, but only by RPBE's"}, "in_rev-vdW-DF2": {"bonded": "Si to 1 Si", "bonded_on_the_clean_face": "Si to 1 Si", "bonds_to_the_slab_Å": {"Si1–Si(l)": [2.36]}, "own_bonds_Å": {"Si1–H2": 1.5, "Si1–H3": 1.5, "Si1–Si4": 2.36, "Si4–H5": 1.5, "Si4–H6": 1.49, "Si4–H7": 1.5}, "bader_charge_e": 0.03, "bader_charges_e": {"Si1": 1.26, "H2": -0.63, "H3": -0.64, "Si4": 1.98, "H5": -0.64, "H6": -0.65, "H7": -0.65}, "work_function_eV": {"the_layer_alone": 4.61, "with_it": 4.43}, "wavenumbers_cm-1": "38 58 94 106 173 261 327 416 478 488 640 658 826 876 893 908 2088 2098 2127 2143 2153", "structure_Å": "Si1 0.00 0.00 3.96; H2 1.07 -0.25 4.98; H3 -0.25 1.48 3.94; Si4 -1.92 -1.18 4.66; H5 -2.05 -1.05 6.14; H6 -1.77 -2.62 4.30; H7 -3.16 -0.63 4.02; Si(l) 0.95 -0.70 1.92"}, "doubts": ["Some of these results are doubtful; see the notes after them."], "notes_on_the_results": {"doubts": ["SiH3SiH2* moves distant atoms of the slab or the layer by up to 0.57 Å, so its energy may include a change of the face itself."]}, "run_times": ["a search for a fragment's layers with the learned potential PET-MAD (113 atoms): 2,237 s on 16 vCPUs (AMD EPYC).", "anneals by molecular dynamics, and relaxations with a learned potential, and not DFT (105 atoms): 147 s on one shared H100.", "relaxations with a learned potential, and not DFT, 2 runs (105 to 112 atoms): 1 to 13 s each on one shared H100.", "rev-vdW-DF2 relaxation of a slab in our DFT code, 10 runs (105 to 112 atoms): 83 to 327 s each on 16 vCPUs (AMD EPYC, Intel Xeon).", "rev-vdW-DF2 single point on a slab in our DFT code, with a search for lower electronic states, 6 runs (105 to 112 atoms): 18 to 594 s each on 16 vCPUs (AMD EPYC, Intel Xeon).", "a search for a fragment's poses with the learned potential PET-MAD (112 atoms): 241 s on 16 vCPUs (AMD EPYC).", "r²SCAN+rVV10 single point on a slab in our DFT code, with a search for lower electronic states, 3 runs (105 to 112 atoms): 173 to 304 s each on 16 vCPUs (Intel Xeon).", "optB88-vdW single point on a slab in our DFT code, with a search for lower electronic states, 3 runs (105 to 112 atoms): 37 to 50 s each on 16 vCPUs (AMD EPYC).", "RPBE single point on a slab in our DFT code, with a search for lower electronic states, 3 runs (105 to 112 atoms): 31 to 45 s each on 16 vCPUs (AMD EPYC, Intel Xeon).", "rev-vdW-DF2 force constants of an adsorbate by finite differences in our DFT code, 2 runs (112 atoms): 445 to 638 s each on 16 vCPUs (Intel Xeon)."]}